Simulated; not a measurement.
{"material": "W(110) on WO₂(100) (tugarinovite structure)", "family": "metal films on metallic oxides", "design": {"metal": "W(110)", "substrate": "WO2(100)"}, "interface": "W(110) on WO₂(100) (tugarinovite structure)", "metal_structure": "bcc", "model": "A clean film on a clean face, at 0 K. It is strained to a common cell with at least six of its atoms to a layer, and never to a smaller one or a multiple of that, even where the two lattices match, so it usually meets the face at many different sites. The work of adhesion is the work to part them, or twice the metal's surface energy if that is less. The contact angle follows from it by the Young–Dupré equation.", "method": "r²SCAN+rVV10 with PAW at 450 eV, in the DFT code. The learned potential PET-MAD searched for the face's reconstruction and the film's placing, and DFT relaxed the lowest that it found, with the ceramic's lower half held and the film's outer layers rigid. There is no dipole correction. Each material's crystal and surface energy, and an insulator's band edges, were calculated once beforehand, and aren't among this design's timed runs.", "check_against_measurements": {"summary": "No measurement of wetting was found for these crystals, so the values are unchecked. On insulating oxides and halides, the same method's changes were 0.73 J/m² off, against 0.84 for predicting none.", "properties": {}}, "known_limit": "There is no Hubbard U, and no spin unless the metal is a magnet, so the oxide's metal ions at the cut face may be poorly described.", "work_of_adhesion_J_per_m2": 2.89, "work_to_part_J_per_m2": 2.89, "work_to_part_before_sides_relax_J_per_m2": 4.48, "work_to_part_by_PET_MAD_J_per_m2": 2.25, "given_back_as_sides_relax_J_per_m2": {"film": 0.12, "ceramic": 1.46}, "contact_angle_degrees": 105, "metal_surface_energy_J_per_m2": 3.91, "ceramic_surface_energy_mean_of_both_faces_J_per_m2": 1.91, "first_layer_above_highest_ceramic_atom_angstrom": 1.81, "first_layer_to_nearest_ceramic_atom": {"W–O": {"least_angstrom": 2.01, "mean_angstrom": 2.66, "film_atoms": 12, "film_atoms_near_the_least": 6, "near_means_within_angstrom": 0.35}, "W–W": {"least_angstrom": 2.57, "mean_angstrom": 2.85, "film_atoms": 12, "film_atoms_near_the_least": 9, "near_means_within_angstrom": 0.35}}, "in_the_top_angstrom_of_a_cell_of_the_bare_face": "2 O and 2 W", "area_angstrom2": 83.2, "film_principal_strains": [0.0337, -0.0511], "angle_as_laid_between_film_shortest_in_plane_bond_and_face_shortest_repeat_degrees": 21.1, "k_mesh": [5, 2, 1], "crystals": ["WO₂ is indexed in P21/c, with a = 5.550 Å, b = 4.898 Å, c = 5.660 Å, β = 120.7°, as DFT relaxed it. It started from the Crystallography Open Database's entry 1548686, which PET-MAD relaxed first."], "structure_relaxed_by_PET_MAD": {"cell_angstrom": [[0.0, 5.66, 0.0], [-14.695, 0.0, 0.0], [0.0, 0.0, 28.091]], "elements": ["O", "O", "O", "O", "O", "O", "W", "W", "W", "W", "W", "W", "O", "O", "O", "O", "O", "O", "O", "O", "O", "O", "O", "O", "W", "W", "W", "W", "W", "W", "O", "O", "O", "O", "O", "O", "O", "O", "O", "O", "O", "O", "W", "W", "W", "W", "W", "W", "O", "O", "O", "O", "O", "O", "O", "O", "O", "O", "O", "O", "W", "W", "W", "W", "W", "W", "O", "O", "O", "O", "O", "O", "W", "W", "W", "W", "W", "W", "W", "W", "W", "W", "W", "W", "W", "W", "W", "W", "W", "W", "W", "W", "W", "W", "W", "W", "W", "W", "W", "W", "W", "W", "W", "W", "W", "W", "W", "W", "W", "W", "W", "W", "W", "W", "W", "W", "W", "W", "W", "W"], "positions_angstrom": [[-6.232, 4.989, 5.501], [-1.334, 4.989, 5.501], [-11.131, 4.989, 5.501], [-6.015, 2.159, 5.5], [-1.116, 2.159, 5.5], [-10.913, 2.159, 5.5], [-5.044, 0.552, 6.256], [-0.146, 0.552, 6.256], [-9.942, 0.552, 6.256], [-7.203, 3.383, 6.255], [-2.304, 3.383, 6.255], [-12.101, 3.383, 6.255], [-8.447, 1.851, 6.683], [-3.549, 1.851, 6.683], [-13.346, 1.851, 6.683], [-8.698, 4.68, 6.681], [-3.8, 4.68, 6.681], [-13.596, 4.68, 6.681], [-6.266, 3.849, 7.868], [-1.368, 3.849, 7.868], [-11.165, 3.849, 7.868], [-5.981, 1.018, 7.869], [-1.082, 1.018, 7.869], [-10.879, 1.018, 7.869], [-7.413, 2.26, 8.403], [-2.514, 2.26, 8.403], [-12.311, 2.26, 8.403], [-9.732, 5.09, 8.404], [-4.834, 5.09, 8.404], [-14.631, 5.09, 8.404], [-8.828, 3.421, 9.163], [-3.93, 3.421, 9.163], [-13.727, 3.421, 9.163], [-8.316, 0.591, 9.163], [-3.418, 0.591, 9.163], [-13.215, 0.591, 9.163], [-6.362, 2.276, 10.168], [-1.481, 2.253, 10.203], [-11.286, 2.254, 10.186], [-5.859, 5.099, 10.187], [-0.963, 5.092, 10.204], [-10.762, 5.094, 10.201], [-4.952, 3.416, 11.024], [-0.02, 3.419, 11.024], [-9.791, 3.368, 10.967], [-7.347, 0.605, 10.97], [-2.437, 0.574, 11.016], [-12.197, 0.584, 11.05], [-8.688, 1.859, 11.321], [-3.856, 1.811, 11.489], [-13.625, 1.817, 11.588], [-8.419, 4.656, 11.479], [-3.515, 4.638, 11.521], [-13.322, 4.676, 11.576], [-6.276, 1.018, 12.557], [-1.375, 0.979, 12.634], [-11.144, 1.034, 12.66], [-6.054, 3.845, 12.626], [-1.121, 3.823, 12.604], [-10.926, 3.779, 12.513], [-7.439, 5.172, 13.272], [-2.497, 5.039, 13.312], [-12.159, 5.034, 13.302], [-9.993, 2.355, 13.63], [-4.947, 2.219, 13.281], [-14.747, 2.238, 13.269], [-8.591, 3.711, 13.813], [-3.495, 3.402, 13.782], [-13.372, 3.575, 14.033], [-8.703, 0.896, 13.769], [-3.971, 0.563, 13.765], [-13.587, 0.727, 14.032], [-16.008, 6.88, 15.922], [-13.522, 7.818, 15.75], [-15.967, 4.055, 15.909], [-13.539, 5.028, 15.732], [-11.056, 5.901, 15.948], [-8.589, 6.744, 15.806], [-6.156, 7.789, 15.94], [-11.065, 8.73, 15.908], [-8.58, 3.915, 15.824], [-6.158, 4.954, 15.944], [-18.434, 5.993, 15.771], [-18.45, 8.827, 15.791], [-17.195, 7.792, 18.084], [-14.732, 8.759, 18.082], [-17.197, 4.954, 18.099], [-14.744, 5.93, 18.076], [-12.313, 6.861, 18.083], [-9.843, 7.801, 18.107], [-7.405, 8.716, 18.124], [-12.321, 4.031, 18.112], [-9.847, 4.964, 18.102], [-7.401, 5.881, 18.117], [-4.935, 6.866, 18.11], [-4.932, 4.034, 18.127], [-15.972, 6.852, 20.355], [-13.523, 7.795, 20.355], [-15.972, 4.021, 20.355], [-13.523, 4.965, 20.355], [-11.074, 5.908, 20.355], [-8.625, 6.852, 20.355], [-6.176, 7.795, 20.355], [-11.074, 8.738, 20.355], [-8.625, 4.021, 20.355], [-6.176, 4.965, 20.355], [-18.422, 5.908, 20.355], [-18.422, 8.738, 20.355], [-17.197, 7.795, 22.591], [-14.748, 8.738, 22.591], [-17.197, 4.965, 22.591], [-14.748, 5.908, 22.591], [-12.299, 6.852, 22.591], [-9.849, 7.795, 22.591], [-7.4, 8.738, 22.591], [-12.299, 4.022, 22.591], [-9.849, 4.965, 22.591], [-7.4, 5.908, 22.591], [-4.951, 6.852, 22.591], [-4.951, 4.022, 22.591]]}, "structure_relaxed_by_DFT": {"cell_angstrom": [[0.0, 5.66, 0.0], [-14.695, 0.0, 0.0], [0.0, 0.0, 28.091]], "elements": ["O", "O", "O", "O", "O", "O", "W", "W", "W", "W", "W", "W", "O", "O", "O", "O", "O", "O", "O", "O", "O", "O", "O", "O", "W", "W", "W", "W", "W", "W", "O", "O", "O", "O", "O", "O", "O", "O", "O", "O", "O", "O", "W", "W", "W", "W", "W", "W", "O", "O", "O", "O", "O", "O", "O", "O", "O", "O", "O", "O", "W", "W", "W", "W", "W", "W", "O", "O", "O", "O", "O", "O", "W", "W", "W", "W", "W", "W", "W", "W", "W", "W", "W", "W", "W", "W", "W", "W", "W", "W", "W", "W", "W", "W", "W", "W", "W", "W", "W", "W", "W", "W", "W", "W", "W", "W", "W", "W", "W", "W", "W", "W", "W", "W", "W", "W", "W", "W", "W", "W"], "positions_angstrom": [[-6.232, 4.989, 5.501], [-1.334, 4.989, 5.501], [-11.131, 4.989, 5.501], [-6.015, 2.159, 5.5], [-1.116, 2.159, 5.5], [-10.913, 2.159, 5.5], [-5.044, 0.552, 6.256], [-0.146, 0.552, 6.256], [-9.942, 0.552, 6.256], [-7.203, 3.383, 6.255], [-2.304, 3.383, 6.255], [-12.101, 3.383, 6.255], [-8.447, 1.851, 6.683], [-3.549, 1.851, 6.683], [-13.346, 1.851, 6.683], [-8.698, 4.68, 6.681], [-3.8, 4.68, 6.681], [-13.596, 4.68, 6.681], [-6.266, 3.849, 7.868], [-1.368, 3.849, 7.868], [-11.165, 3.849, 7.868], [-5.981, 1.018, 7.869], [-1.082, 1.018, 7.869], [-10.879, 1.018, 7.869], [-7.413, 2.26, 8.403], [-2.514, 2.26, 8.403], [-12.311, 2.26, 8.403], [-9.732, 5.09, 8.404], [-4.834, 5.09, 8.404], [-14.631, 5.09, 8.404], [-8.828, 3.421, 9.163], [-3.93, 3.421, 9.163], [-13.727, 3.421, 9.163], [-8.316, 0.591, 9.163], [-3.418, 0.591, 9.163], [-13.215, 0.591, 9.163], [-6.354, 2.308, 10.183], [-1.469, 2.268, 10.216], [-11.261, 2.295, 10.192], [-5.897, 5.123, 10.184], [-0.983, 5.12, 10.209], [-10.794, 5.117, 10.191], [-4.957, 3.434, 11.029], [-0.025, 3.428, 11.019], [-9.777, 3.421, 10.971], [-7.386, 0.588, 10.953], [-2.448, 0.579, 11.021], [-12.183, 0.61, 11.032], [-8.66, 1.879, 11.338], [-3.835, 1.835, 11.464], [-13.603, 1.85, 11.572], [-8.486, 4.717, 11.34], [-3.538, 4.67, 11.484], [-13.32, 4.702, 11.559], [-6.242, 0.929, 12.515], [-1.373, 0.961, 12.643], [-11.081, 1.019, 12.679], [-6.009, 3.861, 12.696], [-1.122, 3.812, 12.609], [-10.944, 3.763, 12.556], [-7.226, 5.214, 13.615], [-2.452, 5.01, 13.409], [-12.179, 5.077, 13.271], [-9.905, 2.382, 13.582], [-4.964, 2.187, 13.308], [-14.741, 2.251, 13.258], [-8.529, 3.788, 13.784], [-3.531, 3.378, 13.783], [-13.378, 3.583, 14.029], [-8.578, 0.96, 13.801], [-3.915, 0.562, 13.774], [-13.586, 0.717, 13.986], [-15.986, 6.904, 15.877], [-13.504, 7.798, 15.748], [-15.979, 4.08, 15.847], [-13.512, 5.029, 15.726], [-11.057, 5.9, 15.925], [-8.598, 6.768, 15.808], [-6.132, 7.801, 15.884], [-11.051, 8.727, 15.883], [-8.609, 3.917, 15.831], [-6.166, 4.95, 15.944], [-18.426, 6.0, 15.785], [-18.439, 8.818, 15.819], [-17.181, 7.796, 18.05], [-14.722, 8.762, 18.039], [-17.183, 4.965, 18.066], [-14.738, 5.932, 18.042], [-12.295, 6.862, 18.062], [-9.84, 7.814, 18.087], [-7.402, 8.724, 18.094], [-12.314, 4.03, 18.075], [-9.838, 4.981, 18.077], [-7.397, 5.898, 18.101], [-4.932, 6.877, 18.086], [-4.92, 4.035, 18.114], [-15.962, 6.863, 20.326], [-13.513, 7.806, 20.326], [-15.962, 4.033, 20.326], [-13.513, 4.977, 20.326], [-11.064, 5.92, 20.326], [-8.615, 6.863, 20.326], [-6.166, 7.806, 20.326], [-11.064, 8.75, 20.326], [-8.615, 4.033, 20.326], [-6.166, 4.977, 20.326], [-18.412, 5.92, 20.326], [-18.412, 8.75, 20.326], [-17.187, 7.807, 22.561], [-14.738, 8.75, 22.561], [-17.187, 4.977, 22.561], [-14.738, 5.92, 22.561], [-12.289, 6.863, 22.561], [-9.839, 7.807, 22.561], [-7.39, 8.75, 22.561], [-12.289, 4.033, 22.561], [-9.839, 4.977, 22.561], [-7.39, 5.92, 22.561], [-4.941, 6.863, 22.561], [-4.941, 4.033, 22.561]]}, "run_times": ["search of a film's placings with PET-MAD (120 atoms): 85 s on 16 vCPUs (AMD EPYC).", "r²SCAN+rVV10 relaxation of a slab, 5 runs (48 to 120 atoms): 36 to 907 s each on 16 vCPUs (AMD EPYC, Intel Xeon)."]}